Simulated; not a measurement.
{"series": "On fluorinated wurtzite ZnO(10-10), with 11.9 F per nm², one Zn atom takes one Cl after another", "what_changes": "their number", "about": "These values are gathered from the members' own records, and the series may have further members that aren't given here. A pair of members is compared in the methods that have both. The methods disagree on it if two put it in opposite orders, each by more than any stated margin, and it's otherwise too close to tell if one is within that margin. Signs are counted likewise. A percentage is null where the mean size is within the margin. Agreement between methods doesn't show that they're right.", "quantities": [{"quantity": "the energy to take up the last ligand from its acid, in eV", "methods_and_checks": ["A model of a step in thermal atomic layer etching. Materials and reagents are varied systematically, so this pair needn't be a known or workable etch. Each value is the energy of its equation's right side less the left, so a large positive one is a very unfavourable step. What isn't in square brackets is a gas. Each gas is the one written molecule, though some would condense or form dimers, as those of Al and Ga do strongly. Plane-wave PAW DFT, with no zero-point terms. Learned potentials proposed the structures, r²SCAN+rVV10 converged them, and any other method is a single point on those. RPBE has no dispersion term, so can put a state that dispersion binds, as it does a large adsorbed molecule, far too high. This sort missed our check against the temperatures at which chlorosilanes and TiCl₄ begin to etch fluoride powders, which tests only an order. Over 17 cases, the energy of an atom's whole removal from one flat face in r²SCAN+rVV10 put 28 of 38 like pairs (74%) in the measured order, where the mark was 75% and chance gives 50%. Those cases rest on seven slabs, and no other ligand or sort of surface was tested. With two or more ligands on the atom, one search alone can miss a far lower form. "], "members": [{"member": "1", "note": "[surface] + HCl → [Zn with 1 Cl] + HF. The whole face can rebuild to a lower form.", "r²SCAN+rVV10": -0.58, "HSE06-D3(BJ)": -0.7, "rev-vdW-DF2": -0.55, "RPBE": -0.37, "ωB97M-V": -0.57}, {"member": "2", "note": "[Zn with 1 Cl] + HCl → [Zn with 2 Cl] + HF. The whole face can rebuild to a lower form.", "r²SCAN+rVV10": -0.43, "HSE06-D3(BJ)": -0.55, "rev-vdW-DF2": -0.43, "RPBE": -0.3, "ωB97M-V": -0.44}], "agreement": {"margin": 0.03, "all methods but RPBE": {"on_each_member's_sign": {"agree": 2, "disagree": 0}, "on_each_pair's_order": {"agree": 1, "disagree": 0}}, "all methods": {"on_each_member's_sign": {"agree": 2, "disagree": 0}, "on_each_pair's_order": {"agree": 1, "disagree": 0}}, "HSE06-D3(BJ) against r²SCAN+rVV10": {"on_each_member's_sign": {"agree": 2, "disagree": 0}, "on_each_pair's_order": {"agree": 1, "disagree": 0}, "mean_difference": -0.12, "mean_absolute_difference_as_percent_of_the_mean_size": 23.8, "mean_absolute_difference_in_changes_between_members_as_percent_of_their_mean_size": 0.0}, "rev-vdW-DF2 against r²SCAN+rVV10": {"on_each_member's_sign": {"agree": 2, "disagree": 0}, "on_each_pair's_order": {"agree": 1, "disagree": 0}, "mean_difference": 0.015, "mean_absolute_difference_as_percent_of_the_mean_size": 3.0, "mean_absolute_difference_in_changes_between_members_as_percent_of_their_mean_size": 20.0}, "ωB97M-V against r²SCAN+rVV10": {"on_each_member's_sign": {"agree": 2, "disagree": 0}, "on_each_pair's_order": {"agree": 1, "disagree": 0}, "mean_difference": 0.0, "mean_absolute_difference_as_percent_of_the_mean_size": 2.0, "mean_absolute_difference_in_changes_between_members_as_percent_of_their_mean_size": 13.3}, "RPBE against r²SCAN+rVV10": {"on_each_member's_sign": {"agree": 2, "disagree": 0}, "on_each_pair's_order": {"agree": 1, "disagree": 0}, "mean_difference": 0.17, "mean_absolute_difference_as_percent_of_the_mean_size": 33.7, "mean_absolute_difference_in_changes_between_members_as_percent_of_their_mean_size": 53.3}}}, {"quantity": "the energy for the atom to leave with its ligands, in eV", "methods_and_checks": ["A model of a step in thermal atomic layer etching. Materials and reagents are varied systematically, so this pair needn't be a known or workable etch. Each value is the energy of its equation's right side less the left, so a large positive one is a very unfavourable step. What isn't in square brackets is a gas. Each gas is the one written molecule, though some would condense or form dimers, as those of Al and Ga do strongly. Plane-wave PAW DFT, with no zero-point terms. Learned potentials proposed the structures, r²SCAN+rVV10 converged them, and any other method is a single point on those. RPBE has no dispersion term, so can put a state that dispersion binds, as it does a large adsorbed molecule, far too high. This sort missed our check against the temperatures at which chlorosilanes and TiCl₄ begin to etch fluoride powders, which tests only an order. Over 17 cases, the energy of an atom's whole removal from one flat face in r²SCAN+rVV10 put 28 of 38 like pairs (74%) in the measured order, where the mark was 75% and chance gives 50%. Those cases rest on seven slabs, and no other ligand or sort of surface was tested. With two or more ligands on the atom, one search alone can miss a far lower form. "], "members": [{"member": "1", "note": "[Zn with 1 Cl] → [vacancy] + ZnFCl. Around the vacancy, 1 of the surface's own O has changed site. That state's energy includes this, on which the methods can differ much. The whole face can rebuild to a lower form.", "r²SCAN+rVV10": 2.68, "HSE06-D3(BJ)": 2.56, "rev-vdW-DF2": 2.15, "RPBE": 1.15, "ωB97M-V": 2.56}, {"member": "2", "note": "[Zn with 2 Cl] → [vacancy] + ZnCl₂. Around the vacancy, 1 of the surface's own O has changed site. That state's energy includes this, on which the methods can differ much. The whole face can rebuild to a lower form.", "r²SCAN+rVV10": 2.46, "HSE06-D3(BJ)": 2.39, "rev-vdW-DF2": 1.98, "RPBE": 0.86, "ωB97M-V": 2.34}], "agreement": {"margin": 0.03, "all methods but RPBE": {"on_each_member's_sign": {"agree": 2, "disagree": 0}, "on_each_pair's_order": {"agree": 1, "disagree": 0}}, "all methods": {"on_each_member's_sign": {"agree": 2, "disagree": 0}, "on_each_pair's_order": {"agree": 1, "disagree": 0}}, "HSE06-D3(BJ) against r²SCAN+rVV10": {"on_each_member's_sign": {"agree": 2, "disagree": 0}, "on_each_pair's_order": {"agree": 1, "disagree": 0}, "mean_difference": -0.095, "mean_absolute_difference_as_percent_of_the_mean_size": 3.7, "mean_absolute_difference_in_changes_between_members_as_percent_of_their_mean_size": 22.7}, "rev-vdW-DF2 against r²SCAN+rVV10": {"on_each_member's_sign": {"agree": 2, "disagree": 0}, "on_each_pair's_order": {"agree": 1, "disagree": 0}, "mean_difference": -0.505, "mean_absolute_difference_as_percent_of_the_mean_size": 19.6, "mean_absolute_difference_in_changes_between_members_as_percent_of_their_mean_size": 22.7}, "ωB97M-V against r²SCAN+rVV10": {"on_each_member's_sign": {"agree": 2, "disagree": 0}, "on_each_pair's_order": {"agree": 1, "disagree": 0}, "mean_difference": -0.12, "mean_absolute_difference_as_percent_of_the_mean_size": 4.7, "mean_absolute_difference_in_changes_between_members_as_percent_of_their_mean_size": 0.0}, "RPBE against r²SCAN+rVV10": {"on_each_member's_sign": {"agree": 2, "disagree": 0}, "on_each_pair's_order": {"agree": 1, "disagree": 0}, "mean_difference": -1.57, "mean_absolute_difference_as_percent_of_the_mean_size": 60.9, "mean_absolute_difference_in_changes_between_members_as_percent_of_their_mean_size": 31.8}}}, {"quantity": "the energy of the whole removal from this site, in eV", "methods_and_checks": ["A model of a step in thermal atomic layer etching. Materials and reagents are varied systematically, so this pair needn't be a known or workable etch. Each value is the energy of its equation's right side less the left, so a large positive one is a very unfavourable step. What isn't in square brackets is a gas. Each gas is the one written molecule, though some would condense or form dimers, as those of Al and Ga do strongly. Plane-wave PAW DFT, with no zero-point terms. Learned potentials proposed the structures, r²SCAN+rVV10 converged them, and any other method is a single point on those. RPBE has no dispersion term, so can put a state that dispersion binds, as it does a large adsorbed molecule, far too high. This sort missed our check against the temperatures at which chlorosilanes and TiCl₄ begin to etch fluoride powders, which tests only an order. Over 17 cases, the energy of an atom's whole removal from one flat face in r²SCAN+rVV10 put 28 of 38 like pairs (74%) in the measured order, where the mark was 75% and chance gives 50%. Those cases rest on seven slabs, and no other ligand or sort of surface was tested. With two or more ligands on the atom, one search alone can miss a far lower form. "], "members": [{"member": "1", "note": "[surface] + HCl → [vacancy] + ZnFCl + HF. Around the vacancy, 1 of the surface's own O has changed site. That state's energy includes this, on which the methods can differ much. The whole face can rebuild to a lower form.", "r²SCAN+rVV10": 2.1, "HSE06-D3(BJ)": 1.86, "rev-vdW-DF2": 1.6, "RPBE": 0.78, "ωB97M-V": 1.99}, {"member": "2", "note": "[surface] + 2 HCl → [vacancy] + ZnCl₂ + 2 HF. Around the vacancy, 1 of the surface's own O has changed site. That state's energy includes this, on which the methods can differ much. The whole face can rebuild to a lower form.", "r²SCAN+rVV10": 1.45, "HSE06-D3(BJ)": 1.14, "rev-vdW-DF2": 1.0, "RPBE": 0.19, "ωB97M-V": 1.32}], "agreement": {"margin": 0.03, "all methods but RPBE": {"on_each_member's_sign": {"agree": 2, "disagree": 0}, "on_each_pair's_order": {"agree": 1, "disagree": 0}}, "all methods": {"on_each_member's_sign": {"agree": 2, "disagree": 0}, "on_each_pair's_order": {"agree": 1, "disagree": 0}}, "HSE06-D3(BJ) against r²SCAN+rVV10": {"on_each_member's_sign": {"agree": 2, "disagree": 0}, "on_each_pair's_order": {"agree": 1, "disagree": 0}, "mean_difference": -0.275, "mean_absolute_difference_as_percent_of_the_mean_size": 15.5, "mean_absolute_difference_in_changes_between_members_as_percent_of_their_mean_size": 10.8}, "rev-vdW-DF2 against r²SCAN+rVV10": {"on_each_member's_sign": {"agree": 2, "disagree": 0}, "on_each_pair's_order": {"agree": 1, "disagree": 0}, "mean_difference": -0.475, "mean_absolute_difference_as_percent_of_the_mean_size": 26.8, "mean_absolute_difference_in_changes_between_members_as_percent_of_their_mean_size": 7.7}, "ωB97M-V against r²SCAN+rVV10": {"on_each_member's_sign": {"agree": 2, "disagree": 0}, "on_each_pair's_order": {"agree": 1, "disagree": 0}, "mean_difference": -0.12, "mean_absolute_difference_as_percent_of_the_mean_size": 6.8, "mean_absolute_difference_in_changes_between_members_as_percent_of_their_mean_size": 3.1}, "RPBE against r²SCAN+rVV10": {"on_each_member's_sign": {"agree": 2, "disagree": 0}, "on_each_pair's_order": {"agree": 1, "disagree": 0}, "mean_difference": -1.29, "mean_absolute_difference_as_percent_of_the_mean_size": 72.7, "mean_absolute_difference_in_changes_between_members_as_percent_of_their_mean_size": 9.2}}}, {"quantity": "the energy to take up the last ligand from another reagent, in eV", "methods_and_checks": ["A model of a step in thermal atomic layer etching. Materials and reagents are varied systematically, so this pair needn't be a known or workable etch. Each value is the energy of its equation's right side less the left, so a large positive one is a very unfavourable step. What isn't in square brackets is a gas. Each gas is the one written molecule, though some would condense or form dimers, as those of Al and Ga do strongly. Plane-wave PAW DFT, with no zero-point terms. Learned potentials proposed the structures, r²SCAN+rVV10 converged them, and any other method is a single point on those. RPBE has no dispersion term, so can put a state that dispersion binds, as it does a large adsorbed molecule, far too high. This sort missed our check against the temperatures at which chlorosilanes and TiCl₄ begin to etch fluoride powders, which tests only an order. Over 17 cases, the energy of an atom's whole removal from one flat face in r²SCAN+rVV10 put 28 of 38 like pairs (74%) in the measured order, where the mark was 75% and chance gives 50%. Those cases rest on seven slabs, and no other ligand or sort of surface was tested. With two or more ligands on the atom, one search alone can miss a far lower form. "], "members": [{"member": "1", "note": "[surface] + SiCl₄ → [Zn with 1 Cl] + SiFCl₃. The whole face can rebuild to a lower form.", "r²SCAN+rVV10": -1.12, "HSE06-D3(BJ)": -1.13, "rev-vdW-DF2": -1.03, "RPBE": -0.83, "ωB97M-V": -1.1}, {"member": "2", "note": "[Zn with 1 Cl] + SiCl₄ → [Zn with 2 Cl] + SiFCl₃. The whole face can rebuild to a lower form.", "r²SCAN+rVV10": -0.98, "HSE06-D3(BJ)": -0.99, "rev-vdW-DF2": -0.91, "RPBE": -0.76, "ωB97M-V": -0.96}], "agreement": {"margin": 0.03, "all methods but RPBE": {"on_each_member's_sign": {"agree": 2, "disagree": 0}, "on_each_pair's_order": {"agree": 1, "disagree": 0}}, "all methods": {"on_each_member's_sign": {"agree": 2, "disagree": 0}, "on_each_pair's_order": {"agree": 1, "disagree": 0}}, "HSE06-D3(BJ) against r²SCAN+rVV10": {"on_each_member's_sign": {"agree": 2, "disagree": 0}, "on_each_pair's_order": {"agree": 1, "disagree": 0}, "mean_difference": -0.01, "mean_absolute_difference_as_percent_of_the_mean_size": 1.0, "mean_absolute_difference_in_changes_between_members_as_percent_of_their_mean_size": 0.0}, "rev-vdW-DF2 against r²SCAN+rVV10": {"on_each_member's_sign": {"agree": 2, "disagree": 0}, "on_each_pair's_order": {"agree": 1, "disagree": 0}, "mean_difference": 0.08, "mean_absolute_difference_as_percent_of_the_mean_size": 7.6, "mean_absolute_difference_in_changes_between_members_as_percent_of_their_mean_size": 14.3}, "ωB97M-V against r²SCAN+rVV10": {"on_each_member's_sign": {"agree": 2, "disagree": 0}, "on_each_pair's_order": {"agree": 1, "disagree": 0}, "mean_difference": 0.02, "mean_absolute_difference_as_percent_of_the_mean_size": 1.9, "mean_absolute_difference_in_changes_between_members_as_percent_of_their_mean_size": 0.0}, "RPBE against r²SCAN+rVV10": {"on_each_member's_sign": {"agree": 2, "disagree": 0}, "on_each_pair's_order": {"agree": 1, "disagree": 0}, "mean_difference": 0.255, "mean_absolute_difference_as_percent_of_the_mean_size": 24.3, "mean_absolute_difference_in_changes_between_members_as_percent_of_their_mean_size": 50.0}}}, {"quantity": "the energy of the whole removal from this site by that reagent, in eV", "methods_and_checks": ["A model of a step in thermal atomic layer etching. Materials and reagents are varied systematically, so this pair needn't be a known or workable etch. Each value is the energy of its equation's right side less the left, so a large positive one is a very unfavourable step. What isn't in square brackets is a gas. Each gas is the one written molecule, though some would condense or form dimers, as those of Al and Ga do strongly. Plane-wave PAW DFT, with no zero-point terms. Learned potentials proposed the structures, r²SCAN+rVV10 converged them, and any other method is a single point on those. RPBE has no dispersion term, so can put a state that dispersion binds, as it does a large adsorbed molecule, far too high. This sort missed our check against the temperatures at which chlorosilanes and TiCl₄ begin to etch fluoride powders, which tests only an order. Over 17 cases, the energy of an atom's whole removal from one flat face in r²SCAN+rVV10 put 28 of 38 like pairs (74%) in the measured order, where the mark was 75% and chance gives 50%. Those cases rest on seven slabs, and no other ligand or sort of surface was tested. With two or more ligands on the atom, one search alone can miss a far lower form. "], "members": [{"member": "1", "note": "[surface] + SiCl₄ → [vacancy] + ZnFCl + SiFCl₃. Around the vacancy, 1 of the surface's own O has changed site. That state's energy includes this, on which the methods can differ much. The whole face can rebuild to a lower form.", "r²SCAN+rVV10": 1.55, "HSE06-D3(BJ)": 1.43, "rev-vdW-DF2": 1.12, "RPBE": 0.32, "ωB97M-V": 1.47}, {"member": "2", "note": "[surface] + 2 SiCl₄ → [vacancy] + ZnCl₂ + 2 SiFCl₃. Around the vacancy, 1 of the surface's own O has changed site. That state's energy includes this, on which the methods can differ much. The whole face can rebuild to a lower form.", "r²SCAN+rVV10": 0.36, "HSE06-D3(BJ)": 0.27, "rev-vdW-DF2": 0.04, "RPBE": -0.74, "ωB97M-V": 0.28}], "agreement": {"margin": 0.03, "all methods but RPBE": {"on_each_member's_sign": {"agree": 2, "disagree": 0}, "on_each_pair's_order": {"agree": 1, "disagree": 0}}, "all methods": {"on_each_member's_sign": {"agree": 1, "disagree": 1}, "on_each_pair's_order": {"agree": 1, "disagree": 0}}, "HSE06-D3(BJ) against r²SCAN+rVV10": {"on_each_member's_sign": {"agree": 2, "disagree": 0}, "on_each_pair's_order": {"agree": 1, "disagree": 0}, "mean_difference": -0.105, "mean_absolute_difference_as_percent_of_the_mean_size": 11.0, "mean_absolute_difference_in_changes_between_members_as_percent_of_their_mean_size": 2.5}, "rev-vdW-DF2 against r²SCAN+rVV10": {"on_each_member's_sign": {"agree": 2, "disagree": 0}, "on_each_pair's_order": {"agree": 1, "disagree": 0}, "mean_difference": -0.375, "mean_absolute_difference_as_percent_of_the_mean_size": 39.3, "mean_absolute_difference_in_changes_between_members_as_percent_of_their_mean_size": 9.2}, "ωB97M-V against r²SCAN+rVV10": {"on_each_member's_sign": {"agree": 2, "disagree": 0}, "on_each_pair's_order": {"agree": 1, "disagree": 0}, "mean_difference": -0.08, "mean_absolute_difference_as_percent_of_the_mean_size": 8.4, "mean_absolute_difference_in_changes_between_members_as_percent_of_their_mean_size": 0.0}, "RPBE against r²SCAN+rVV10": {"on_each_member's_sign": {"agree": 1, "disagree": 1}, "on_each_pair's_order": {"agree": 1, "disagree": 0}, "mean_difference": -1.17, "mean_absolute_difference_as_percent_of_the_mean_size": 122.0, "mean_absolute_difference_in_changes_between_members_as_percent_of_their_mean_size": 10.9}}}]}